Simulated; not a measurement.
{"formula": "BaSr2Ga4", "space_group": "Immm", "property": "surface energy and work function", "of": {"face": "(0 1 3)", "termination": "half a plane of Ba, with Ga at 0.38 Å beneath it as cut"}, "method": {"name": "r²SCAN on a slab", "program": "dft", "known_error": "In our r²SCAN tests, work functions were 0.2 eV too low on average and up to 0.7 (37 faces of 16 crystals), and five elements' mean surface energies within 21% of measurement; compounds' are untested."}, "notes": ["The surface stress is rough: in our test on one face of a metal, it went from 0.8 to 1.9 N/m with the mesh and the thickness.", "The cut leaves half of one plane on each side, and a face that ends in a whole plane can have very different values.", "The cut breaks 14.9 Sr–Ga (3.35 to 3.50 Å), 11.1 Ba–Ga (3.57 to 3.60 Å), 3.7 Ba–Sr (4.19 Å) and 3.7 Sr–Sr (4.18 Å) bonds per nm², for the two new faces together.", "The slab is bare and stoichiometric. A learned potential (PET-OMat) chose its cut and starting positions, from which r²SCAN relaxed it. A reconstruction may have been missed, and no other thickness was tried."], "structure": {"cell": {"a": 4.408, "b": 4.972, "c": 19.357}, "sites": [["Ba", "2a", 0, 0, 0], ["Sr", "4j", 0.5, 0, 0.1843], ["Ga", "4i", 0, 0, 0.432], ["Ga", "4j", 0.5, 0, 0.3654]], "relaxed_in": "r²SCAN", "starting_structure": "a calculated one from the Alexandria database", "slab": {"atoms": 56, "thickness_A": 15.8, "surface_cell": {"a": 4.41, "b": 24.44, "gamma": 90.0}}}, "values": {"surface_energy_J_per_m2": 0.76, "work_function_eV": 2.97, "tensile_surface_stress_averaged_over_directions_N_per_m": 0.0, "outer_atoms_move_out_from_slab_middle_A": {"Ba": -0.07}}, "ground_state": {"method": "r²SCAN", "program": "dft", "energy_above_hull_meV_per_atom": 31, "magnetic_order": "none"}, "notes_on_the_results": {"notes": ["Another cut of this face gives 0.63 J/m²."]}, "run_times": {"this_property": ["The learned potential PET-OMat, first guess at the structure, which DFT may not use (7 atoms): 11 s on 4 vCPUs (AMD EPYC).", "The learned potential PET-OMat, screening and relaxations of candidate slabs, 3 runs (at most 112 atoms): from 29 s (1 face) to 2.6 min (13 faces) on 16 vCPUs, summing to 4.1 min.", "r²SCAN relaxation in a fixed cell, 5 runs (cell with vacuum): from 35 s (14 atoms, 72 k-points, 4 steps) to 4.9 min (56 atoms, 18 k-points, 6 steps) on 16 vCPUs (Intel Xeon), summing to 12 min.", "r²SCAN single point, 10 runs: from 11 s (14 atoms, 143 k-points, cell with vacuum) to 3.7 min (56 atoms, 39 k-points, cell with vacuum) on 16 vCPUs, summing to 14 min.", "Together these used 8.2 vCPU-hours.", "These runs were for 5 cuts of its faces together."]}}